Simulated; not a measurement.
{"formula": "La2Y3Ru2", "space_group": "C2/m", "property": "plasma frequency and Fermi velocity", "method": {"name": "r²SCAN", "program": "The DFT code and BoltzTraP2 26.3.1", "known_error": "In our tests on 28 metals, its plasma frequencies missed the measured ones by 13% in the median and were mostly too high, most of all in the magnets Fe and FeSn, at 1.7 and 2.6 times the measured."}, "notes": ["BoltzTraP2 interpolated the bands from 2169 irreducible k-points. The sums over the Fermi surface are at 300 K, without spin–orbit coupling. The plasma frequency is Drude's, unscreened. All electrons are taken to have one mean free path λ, which isn't calculated. Correlations that make electrons heavier are left out."], "values": {"plasma_frequency_eV": 2.33, "rms_fermi_velocity_1e5_m_per_s": 2.82, "resistivity_times_mean_free_path_1e-16_ohm_m2": 27.5, "lowest_plasma_frequency_eV": 1.79, "highest_plasma_frequency_eV": 2.69, "resistivity_times_mean_free_path_along_best_axis_1e-16_ohm_m2": 21.4, "resistivity_times_mean_free_path_along_worst_axis_1e-16_ohm_m2": 42.1}, "structure": {"cell": {"a": 12.367, "b": 3.853, "c": 9.124, "beta": 115.32}, "sites": [["La", "4i", 0.3267, 0, 0.2031], ["Y", "2a", 0, 0, 0], ["Y", "4i", 0.1206, 0, 0.416], ["Ru", "4i", 0.3139, 0, 0.7633]], "relaxed_in": "r²SCAN", "starting_structure": "a calculated one from the Alexandria database"}, "ground_state": {"method": "r²SCAN", "program": "dft", "energy_above_hull_meV_per_atom": 25, "magnetic_order": "none"}, "notes_on_the_results": {"notes": ["The plasma frequency is 2.69 eV along b, 2.42 at 3° from c and 1.79 at 3° from the normal to the bc plane, with a root mean square of 2.33. On their own k-mesh, these sums have 0.73 states per eV and atom at the Fermi level.", "The resistivity times λ is 21.4 × 10⁻¹⁶ Ω m² along b, 25.9 at 6° from c and 42.1 at 6° from the normal to the bc plane, with a harmonic mean of 27.5."]}, "run_times": {"this_property": ["r²SCAN single point with band energies, 8 runs (7 atoms, 240 k-points): from 10 s (bands at 111 k-points) to 26 s (bands at 1,084 k-points) on 16 vCPUs, summing to 2.6 min.", "BoltzTraP2, band interpolation and Boltzmann transport, 4 runs (7 atoms, 6 bands): from 3 s (111 irreducible k-points) to 32 s (2,169 irreducible k-points) on 4 vCPUs (AMD EPYC), summing to 44 s.", "Together these used 45 vCPU-minutes."]}}